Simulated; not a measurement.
{"material": "monolayer MoSSe (S side down) on As(01-12)", "family": "contacts to monolayer semiconductors", "design": {"channel": "S-down-MoSSe", "contact": "As", "face": "(01-12)"}, "system": "monolayer MoSSe (S side down) on As(01-12)", "channel": "MoSSe (S side down)", "contact": "As", "contact_structure": "arsenic type", "contact_face": "(01-12)", "method": "One unstrained sheet on a slab of the contact, relaxed in r²SCAN+rVV10 by our DFT code, with 0.1 eV of Gaussian smearing, from a structure that the learned potential PET-MAD had chosen and relaxed. The free sheet's HSE06 band edges, with spin–orbit shifts from r²SCAN in VASP, are placed by the electrostatic potential at the sheet's innermost atoms. The values are the cells' weighted mean.", "check_against_measurements": {"summary": "Against published spectra of 18 monolayers on clean conductors (such as those of Bruix et al.), hole barriers were 0.20 eV off (root mean square, and 0.64 at worst), and the change from one channel to another 0.13 eV off, while three monolayer transistors' electron barriers (Xing et al. and Liu et al.) were 0.16 to 0.63 eV under the calculated ones. The change from one contact to another is much less sure: in those spectra it was 0.23 eV off, no better than predicting no change (0.20), and in devices, mostly of thicker flakes that were calculated as one sheet, it was 0.34 eV off against 0.42, a gain that rests on one laboratory's series, with only 5 of 14 large calculated changes measured at half their size or more. One more measured contact gave no result, as its relaxation didn't settle. A later comparison, with one spectrum each of MoSSe, WSSe, PtTe₂, phosphorene, arsenene and PbI₂ (such as that of Sakano et al.), was worse: their hole barriers were 0.38 eV off (0.73 for phosphorene), and a change of channel 0.41 eV, against 0.73 for predicting none. Beyond those, only the dichalcogenides of Mo and W, PtSe₂, InSe and GaSe were compared. The other properties, the metallic compounds and most of the other contacts weren't.", "properties": {"electron barrier": {"bar": "missed, with an error of 0.23 eV in a change of contact in spectra, against 0.20 for predicting no change, though it met the bar in devices and, over all the spectra, for a change of channel", "least_change_taken_as_resolved": "0.45 eV"}, "hole barrier": {"bar": "missed, with an error of 0.23 eV in a change of contact in spectra, against 0.20 for predicting no change, though it met the bar in devices and, over all the spectra, for a change of channel", "least_change_taken_as_resolved": "0.45 eV"}}, "failed": {"a barrier's change between two contacts, against spectra": "an error in a change of 0.23 eV, against a bar of 0.40 and 0.20 for predicting no change, though it beat that against devices"}}, "limits": "This is an ideal, clean and static contact to an undoped sheet, unlike a metal that is evaporated straight onto one. The free sheet's edges are moved rigidly, which leaves out the contact's screening of the gap and the mixing of their states. Barriers read from transistors can be far lower. Only pure Fe, Co and Ni have spin, and no charge density wave is looked for, though a contact's free top layer can relax into one. The sheet can shift one thin slab's work function by up to about 0.3 eV.", "notes": ["its edges are moved with the potential at its middle, so once carriers enter a band that lies on one side, the barriers can be off by about 0.3 eV"], "definitions": "The electron barrier is the sheet's conduction edge less the Fermi level, and the hole barrier the Fermi level less its valence edge. The spacing is between the two facing planes of atoms. The work of separation parts the two without letting either relax.", "free_sheet": {"structure": "Janus 2H", "lattice_A": [3.237, 3.237], "ionisation_energy_eV": 6.376, "electron_affinity_eV": 4.429}, "values": {"electron_barrier_eV": 0.288, "hole_barrier_eV": 1.659, "work_function_of_slab_underside_eV": 4.512, "vacuum_level_change_on_adding_sheet_eV": -0.531, "rigid_work_of_separation_J_per_m2": 0.384, "spacing_between_outer_planes_A": 3.181}, "cells": [{"contact_thickness": "8 planes", "contact_strains": [0.0205, -0.0136], "area_A2": 63.51, "weight": 0.5, "values": {"electron_barrier_eV": 0.186, "hole_barrier_eV": 1.761, "work_function_of_slab_underside_eV": 4.315, "vacuum_level_change_on_adding_sheet_eV": -0.441, "rigid_work_of_separation_J_per_m2": 0.378, "spacing_between_outer_planes_A": 3.182}, "largest_force_eV_per_A": 0.033, "structure_from_learned_potential": {"cell_A": [[-1.618, 8.409, 0.0], [-6.473, -5.606, 0.0], [0.0, 0.0, 28.682]], "symbols": ["Mo", "S", "Se", "Mo", "S", "Se", "Mo", "S", "Se", "Mo", "S", "Se", "Mo", "S", "Se", "Mo", "S", "Se", "Mo", "S", "Se", "As", "As", "As", "As", "As", "As", "As", "As", "As", "As", "As", "As", "As", "As", "As", "As", "As", "As", "As", "As", "As", "As", "As", "As", "As", "As", "As", "As", "As", "As", "As", "As"], "positions_A": [[-5.028, -2.878, 19.998], [-5.02, -1.008, 18.471], [-5.022, -1.006, 21.675], [-6.643, -0.072, 19.998], [-6.641, 1.798, 18.466], [-6.641, 1.797, 21.678], [-3.402, -0.072, 19.996], [-3.404, 1.799, 18.465], [-3.407, 1.796, 21.679], [-5.024, 2.728, 19.996], [-5.024, 4.601, 18.471], [-5.025, 4.599, 21.676], [-0.17, -0.071, 19.999], [-0.173, 1.798, 18.469], [-0.17, 1.797, 21.682], [-1.789, 2.731, 20.0], [-1.787, 4.599, 18.473], [-1.787, 4.601, 21.68], [-3.404, 5.536, 19.997], [-3.4, 7.403, 18.468], [-3.406, 7.404, 21.68], [0.3, 0.262, 15.236], [-2.94, -2.55, 15.241], [-2.136, 3.054, 15.239], [-5.361, 0.264, 15.236], [-2.166, 0.575, 15.22], [-5.403, -2.222, 15.224], [-4.601, 3.374, 15.222], [-1.35, 6.19, 15.222], [-1.704, 5.883, 12.788], [-4.94, 3.08, 12.788], [-2.513, 0.276, 12.788], [-5.749, -2.526, 12.788], [-2.573, -2.228, 12.796], [-5.81, -5.031, 12.796], [-5.0, 0.575, 12.796], [-1.764, 3.378, 12.796], [-1.789, 3.356, 9.497], [-5.026, 0.553, 9.497], [-2.598, -2.25, 9.497], [-5.835, -5.053, 9.497], [-4.277, 3.654, 9.457], [-7.513, 0.851, 9.457], [-5.086, -1.952, 9.457], [-1.849, 0.851, 9.457], [-1.874, 0.83, 7.046], [-5.111, -1.973, 7.046], [-4.302, 3.633, 7.046], [-7.538, 0.83, 7.046], [-4.362, 1.128, 7.0], [-1.125, 3.931, 7.0], [-5.171, -4.478, 7.0], [-1.934, -1.675, 7.0]]}, "structure_after_dft": {"cell_A": [[-1.618, 8.409, 0.0], [-6.473, -5.606, 0.0], [0.0, 0.0, 28.682]], "symbols": ["Mo", "S", "Se", "Mo", "S", "Se", "Mo", "S", "Se", "Mo", "S", "Se", "Mo", "S", "Se", "Mo", "S", "Se", "Mo", "S", "Se", "As", "As", "As", "As", "As", "As", "As", "As", "As", "As", "As", "As", "As", "As", "As", "As", "As", "As", "As", "As", "As", "As", "As", "As", "As", "As", "As", "As", "As", "As", "As", "As"], "positions_A": [[-5.025, -2.881, 19.933], [-5.017, -1.014, 18.414], [-5.02, -1.009, 21.619], [-6.64, -0.075, 19.927], [-6.636, 1.793, 18.404], [-6.641, 1.792, 21.619], [-3.398, -0.077, 19.926], [-3.405, 1.792, 18.404], [-3.402, 1.79, 21.62], [-5.022, 2.725, 19.931], [-5.025, 4.594, 18.416], [-5.02, 4.595, 21.621], [-0.165, -0.076, 19.925], [-0.17, 1.795, 18.402], [-0.169, 1.791, 21.621], [-1.785, 2.726, 19.928], [-1.784, 4.594, 18.403], [-1.784, 4.595, 21.618], [-3.401, 5.53, 19.926], [-3.399, 7.396, 18.399], [-3.4, 7.398, 21.617], [0.294, 0.258, 15.224], [-2.945, -2.549, 15.224], [-2.136, 3.056, 15.224], [-5.371, 0.258, 15.223], [-2.16, 0.583, 15.188], [-5.401, -2.22, 15.187], [-4.59, 3.382, 15.185], [-1.352, 6.193, 15.189], [-1.704, 5.883, 12.755], [-4.94, 3.08, 12.755], [-2.513, 0.276, 12.755], [-5.749, -2.526, 12.755], [-2.573, -2.228, 12.765], [-5.81, -5.031, 12.765], [-5.0, 0.575, 12.765], [-1.764, 3.378, 12.765], [-1.789, 3.356, 9.647], [-5.026, 0.553, 9.647], [-2.598, -2.25, 9.647], [-5.835, -5.053, 9.647], [-4.277, 3.654, 9.575], [-7.513, 0.851, 9.575], [-5.086, -1.952, 9.575], [-1.849, 0.851, 9.575], [-1.874, 0.83, 7.152], [-5.111, -1.973, 7.152], [-4.302, 3.633, 7.152], [-7.538, 0.83, 7.152], [-4.362, 1.128, 7.123], [-1.125, 3.931, 7.123], [-5.171, -4.478, 7.123], [-1.934, -1.675, 7.123]]}}, {"contact_thickness": "10 planes", "contact_strains": [0.0205, -0.0136], "area_A2": 63.51, "weight": 0.5, "values": {"electron_barrier_eV": 0.39, "hole_barrier_eV": 1.557, "work_function_of_slab_underside_eV": 4.709, "vacuum_level_change_on_adding_sheet_eV": -0.621, "rigid_work_of_separation_J_per_m2": 0.39, "spacing_between_outer_planes_A": 3.18}, "largest_force_eV_per_A": 0.013, "structure_from_learned_potential": {"cell_A": [[-1.618, 8.409, 0.0], [-6.473, -5.606, 0.0], [0.0, 0.0, 31.569]], "symbols": ["Mo", "S", "Se", "Mo", "S", "Se", "Mo", "S", "Se", "Mo", "S", "Se", "Mo", "S", "Se", "Mo", "S", "Se", "Mo", "S", "Se", "As", "As", "As", "As", "As", "As", "As", "As", "As", "As", "As", "As", "As", "As", "As", "As", "As", "As", "As", "As", "As", "As", "As", "As", "As", "As", "As", "As", "As", "As", "As", "As", "As", "As", "As", "As", "As", "As", "As", "As"], "positions_A": [[-10.604, -2.94, 22.887], [-10.596, -1.07, 21.36], [-10.599, -1.069, 24.565], [-12.219, -0.133, 22.885], [-12.218, 1.738, 21.355], [-12.219, 1.735, 24.568], [-8.979, -0.135, 22.885], [-8.983, 1.735, 21.356], [-8.983, 1.733, 24.568], [-10.601, 2.665, 22.886], [-10.601, 4.537, 21.362], [-10.6, 4.537, 24.565], [-5.746, -0.133, 22.886], [-5.749, 1.737, 21.358], [-5.747, 1.736, 24.57], [-7.366, 2.669, 22.886], [-7.361, 4.538, 21.358], [-7.364, 4.54, 24.567], [-8.98, 5.474, 22.884], [-8.977, 7.342, 21.355], [-8.982, 7.341, 24.568], [0.262, 0.228, 18.119], [-2.967, -2.561, 18.116], [-2.16, 3.039, 18.117], [-5.4, 0.232, 18.118], [-2.182, 0.567, 18.052], [-5.41, -2.23, 18.054], [-4.602, 3.378, 18.054], [-1.371, 6.172, 18.052], [-1.704, 5.883, 15.576], [-4.94, 3.08, 15.576], [-2.513, 0.276, 15.576], [-5.749, -2.526, 15.576], [-2.573, -2.228, 15.577], [-5.81, -5.031, 15.577], [-5.0, 0.575, 15.577], [-1.764, 3.378, 15.577], [-1.789, 3.356, 12.624], [-5.026, 0.553, 12.624], [-2.598, -2.25, 12.624], [-5.835, -5.053, 12.624], [-4.277, 3.654, 12.475], [-7.513, 0.851, 12.475], [-5.086, -1.952, 12.475], [-1.849, 0.851, 12.475], [-1.874, 0.83, 9.825], [-5.111, -1.973, 9.825], [-4.302, 3.633, 9.825], [-7.538, 0.83, 9.825], [-4.362, 1.128, 9.764], [-1.125, 3.931, 9.764], [-5.171, -4.478, 9.764], [-1.934, -1.675, 9.764], [-3.578, 6.712, 7.214], [-6.814, 3.909, 7.214], [-4.387, 1.106, 7.214], [-1.15, 3.909, 7.214], [-4.447, -1.399, 7.0], [-1.21, 1.404, 7.0], [-6.875, 1.404, 7.0], [-3.638, 4.207, 7.0]]}, "structure_after_dft": {"cell_A": [[-1.618, 8.409, 0.0], [-6.473, -5.606, 0.0], [0.0, 0.0, 31.569]], "symbols": ["Mo", "S", "Se", "Mo", "S", "Se", "Mo", "S", "Se", "Mo", "S", "Se", "Mo", "S", "Se", "Mo", "S", "Se", "Mo", "S", "Se", "As", "As", "As", "As", "As", "As", "As", "As", "As", "As", "As", "As", "As", "As", "As", "As", "As", "As", "As", "As", "As", "As", "As", "As", "As", "As", "As", "As", "As", "As", "As", "As", "As", "As", "As", "As", "As", "As", "As", "As"], "positions_A": [[-10.6, -2.929, 22.785], [-10.593, -1.062, 21.263], [-10.595, -1.059, 24.473], [-12.214, -0.125, 22.781], [-12.213, 1.744, 21.255], [-12.216, 1.742, 24.473], [-8.975, -0.127, 22.778], [-8.981, 1.744, 21.255], [-8.978, 1.74, 24.472], [-10.598, 2.676, 22.784], [-10.6, 4.546, 21.265], [-10.596, 4.546, 24.474], [-5.741, -0.126, 22.779], [-5.745, 1.744, 21.254], [-5.744, 1.742, 24.473], [-7.362, 2.677, 22.78], [-7.358, 4.544, 21.254], [-7.36, 4.545, 24.471], [-8.977, 5.479, 22.779], [-8.974, 7.347, 21.25], [-8.977, 7.347, 24.469], [0.268, 0.23, 18.076], [-2.968, -2.566, 18.077], [-2.16, 3.037, 18.073], [-5.394, 0.234, 18.078], [-2.175, 0.566, 17.999], [-5.411, -2.229, 18.004], [-4.604, 3.373, 18.0], [-1.363, 6.175, 18.004], [-1.704, 5.883, 15.539], [-4.94, 3.08, 15.539], [-2.513, 0.276, 15.539], [-5.749, -2.526, 15.539], [-2.573, -2.228, 15.538], [-5.81, -5.031, 15.538], [-5.0, 0.575, 15.538], [-1.764, 3.378, 15.538], [-1.789, 3.356, 12.747], [-5.026, 0.553, 12.747], [-2.598, -2.25, 12.747], [-5.835, -5.053, 12.747], [-4.277, 3.654, 12.545], [-7.513, 0.851, 12.545], [-5.086, -1.952, 12.545], [-1.849, 0.851, 12.545], [-1.874, 0.83, 9.886], [-5.111, -1.973, 9.886], [-4.302, 3.633, 9.886], [-7.538, 0.83, 9.886], [-4.362, 1.128, 9.848], [-1.125, 3.931, 9.848], [-5.171, -4.478, 9.848], [-1.934, -1.675, 9.848], [-3.578, 6.712, 7.37], [-6.814, 3.909, 7.37], [-4.387, 1.106, 7.37], [-1.15, 3.909, 7.37], [-4.447, -1.399, 7.203], [-1.21, 1.404, 7.203], [-6.875, 1.404, 7.203], [-3.638, 4.207, 7.203]]}}], "notes_on_the_results": {"notes": ["the sheet is polar, so its ionisation energy and affinity are those of the side that faces the contact; on the free sheet's far side the vacuum level differs from that side's by −0.74 eV, in r²SCAN"]}, "run_times": ["starting structure from the learned potential PET-MAD, 2 runs (53 to 61 atoms): 37 to 39 s each on 16 vCPUs (AMD EPYC).", "r²SCAN+rVV10 relaxation in our DFT code, 2 runs (53 to 61 atoms): 327 to 1,039 s each on 16 vCPUs (AMD EPYC).", "r²SCAN+rVV10 single point in our DFT code, 2 runs (53 to 61 atoms): 271 to 273 s each on 16 vCPUs (Intel Xeon).", "r²SCAN+rVV10 single points on the whole and its two parts in our DFT code, 2 runs (53 to 61 atoms): 276 to 309 s each on 16 vCPUs (AMD EPYC, Intel Xeon)."]}